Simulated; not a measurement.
{"formula": "CaMoO4", "space_group": "I4_1/a", "property": "core-level binding energy in X-ray photoemission", "of": {"line": "O 1s"}, "method": {"name": "HSE06 without the valence electrons' spin–orbit coupling, with a core electron taken out of one atom in a supercell of 96 atoms, and the valence electrons relaxed (ΔSCF)", "program": "dft", "known_error": "In our tests without moments, this calculation in HSE06 missed 25 measured lines of B to Ti by 0.45 eV on average, mostly on the low side."}, "notes": ["The hole leaves the supercell charged. The DFT code adds 0.51 eV for its periodic images, with the electrons' permittivity of 3.7 to 3.8 that it gives in r²SCAN.", "Counted from the valence band's top, an energy tells as much of that top as of the atom's charge, and a spectrum that is counted from the Fermi level would lie higher.", "The energies are the calculation's own, with no measured line to set their scale. In the supercell, the DFT code's search for a lower state of the electrons was off. Satellites, vibrations and surfaces are left out.", "The remaining notes are on the crystal's structure and ground state.", "In a wide-gap oxide of Ti, V, Nb, Ta, Mo or W, the gap in r²SCAN is typically 0 to 15% below the measured edge of absorption, by our tests."], "caution": "The crystal's structure or ground state is in some doubt; see the notes after the results.", "values": {"binding_energy_from_the_valence_band_top_eV": 526.61, "counted_from": "the valence band's top"}, "structure": {"origin_choice": 2, "cell": {"a": 5.226, "c": 11.383}, "sites": [["Ca", "4a", 0, 0.25, 0.125], ["Mo", "4b", 0, 0.25, 0.625], ["O", "16f", 0.1506, 0.0075, 0.7097]], "relaxed_in": "r²SCAN", "starting_structure": "a measured one from the Crystallography Open Database"}, "ground_state": {"method": "r²SCAN", "program": "dft", "energy_above_hull_meV_per_atom": 0, "magnetic_order": "none"}, "notes_on_the_results": {"notes": ["The same calculation in plain r²SCAN gives 528.01 eV. Part of that difference is the core's own, and alike in all of the element's crystals.", "The remaining notes are on the crystal's structure and ground state.", "Learned potentials relaxed some other structures of this formula and put them higher, and DFT didn't calculate them, so one may still be lower."]}, "run_times": {"this_property": ["HSE06 single point (12 atoms, 72 k-points): 26 s on 16 vCPUs (AMD EPYC).", "r²SCAN DFPT permittivity and Born charges with their ground state (12 atoms, 75 k-points): 45 s on 16 vCPUs (Intel Xeon).", "pydefect, image-charge correction: 2 s on 4 vCPUs (AMD EPYC).", "HSE06 ΔSCF core-level binding energy from a ground state and a spin-polarised core-hole run (96 atoms, 9 k-points): 61 min on 32 vCPUs (Intel Xeon).", "r²SCAN single point (12 atoms, 72 k-points): 2 s on 4 vCPUs (AMD EPYC).", "r²SCAN ΔSCF core-level binding energy from a ground state and a spin-polarised core-hole run (96 atoms, 9 k-points): 1.9 min on 16 vCPUs (AMD EPYC).", "Together these used 33 vCPU-hours."]}}